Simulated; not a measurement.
{"formula": "ScTaPd14", "space_group": "P4/mmm", "property": "plasma frequency and Fermi velocity", "method": {"name": "r²SCAN", "program": "The DFT code and BoltzTraP2 26.3.1", "known_error": "In our tests on 28 metals, its plasma frequencies missed the measured ones by 13% in the median and were mostly too high, most of all in the magnets Fe and FeSn, at 1.7 and 2.6 times the measured."}, "notes": ["The sums over the Fermi surface are at 300 K, without spin–orbit coupling. The plasma frequency is Drude's, unscreened. All electrons are taken to have one mean free path λ, which isn't calculated. Correlations that make electrons heavier are left out."], "caution": "Some of these results are doubtful; see the notes after them.", "structure": {"cell": {"a": 5.571, "c": 7.838}, "sites": [["Sc", "1a", 0, 0, 0], ["Ta", "1c", 0.5, 0.5, 0], ["Pd", "1b", 0, 0, 0.5], ["Pd", "1d", 0.5, 0.5, 0.5], ["Pd", "2e", 0, 0.5, 0.5], ["Pd", "2f", 0, 0.5, 0], ["Pd", "8r", 0.2529, 0.2529, 0.2453]], "relaxed_in": "r²SCAN", "starting_structure": "a calculated one from the Alexandria database"}, "values": {"plasma_frequency_eV": 3.87, "rms_fermi_velocity_1e5_m_per_s": 3.03, "resistivity_times_mean_free_path_1e-16_ohm_m2": 12.4, "lowest_plasma_frequency_eV": 3.55, "highest_plasma_frequency_eV": 4.02, "resistivity_times_mean_free_path_along_best_axis_1e-16_ohm_m2": 11.8, "resistivity_times_mean_free_path_along_worst_axis_1e-16_ohm_m2": 13.7}, "ground_state": {"method": "r²SCAN", "program": "dft", "energy_above_hull_meV_per_atom": 35, "magnetic_order": "none"}, "notes_on_the_results": {"notes": ["The plasma frequency is 4.02 eV in the ab plane and 3.55 along c, with a root mean square of 3.87. On their own k-mesh, these sums have 0.95 states per eV and atom at the Fermi level.", "The resistivity times λ is 11.8 × 10⁻¹⁶ Ω m² in the ab plane and 13.7 along c, with a harmonic mean of 12.4.", "A check of the slopes at some points suggests that the interpolation makes the plasma frequency about 3% too high."]}, "run_times": {"this_property": ["r²SCAN single point with band energies, 39 runs (16 atoms, 245 k-points): from 11 s (bands at 40 k-points) to 75 s (bands at 320 k-points) on 16 vCPUs (Intel Xeon), summing to 26 min.", "BoltzTraP2, band interpolation and Boltzmann transport, 5 runs (16 atoms, 14 bands): from 6 s (100 irreducible k-points) to 29 s (1,404 irreducible k-points) on 4 vCPUs (AMD EPYC), summing to 63 s.", "BoltzTraP2, band interpolation and Boltzmann transport, 2 runs (16 atoms, 14 bands): 71 s (3,672 irreducible k-points) and 7.8 min (10,115 irreducible k-points) on 32 vCPUs (Intel Xeon).", "Together these used 12 vCPU-hours."]}}